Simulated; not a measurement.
{"formula": "Sr3Lu4O9", "space_group": "R3", "property": "relaxed structure and formation energy", "method": {"name": "r²SCAN", "program": "dft", "known_error": "On oxides and halides in our tests, it missed measured formation enthalpies by 0.07 eV per atom and volumes by 1% on average. Its competing phases and elements may have used any of our builds. Put on one zero, their energies agreed within 0.13 meV per atom in nine of ten, but about one magnetic run in fifty ended in another state."}, "notes": ["A learned potential took the relaxation's first steps, and DFT finished it. No distortion of lower symmetry was looked for, except any that an order of spins or orbitals brings, so the crystal may be unstable against one.", "The hull is built from a list of measured and predicted phases of these elements, in the same method. Most of those were relaxed by a learned potential and then loosely by DFT, which in a few left the potential's cell as it was.", "A label such as Sr1 counts that element's sites, in the structure's order.", "The formation energy is relative to fcc Sr (ferromagnetic in r²SCAN, unlike the real metal; the moments lower that metal by about 8 meV per Sr atom), hcp Lu (ferromagnetic in r²SCAN, unlike the real metal; the moments lower that metal by about 25 meV per Lu atom) and O₂ molecules.", "Our list of phases has no other structure of this formula, so none was compared.", "The gap in r²SCAN is typically 20 to 30% too narrow, by our tests."], "values": {"formation_energy_eV_per_atom": -3.498, "energy_above_hull_meV_per_atom": 53, "cohesive_energy_eV_per_atom": 6.52, "band_gap_eV": 3.81, "gap_is_direct": true, "least_direct_gap_eV": 3.81, "density_g_per_cm3": 7.5, "volume_Å3_per_atom": 15.32, "magnetic_order": "none", "dimensions_of_bonding": 3, "is_polar": true, "nearest_neighbours_Å": {"Lu–O": 2.16, "Sr–O": 2.49}, "neighbours": {"Sr1 and Sr2": "6 O at 2.49 to 2.69 Å", "Sr3": "6 O (3 at 2.49 and 3 at 2.89 Å) [3 more O at 3.44 Å]", "Lu1 and Lu2": "6 O at 2.17 to 2.31 Å", "Lu3": "6 O (3 at 2.16 and 3 at 2.40 Å)", "Lu4": "6 O (3 at 2.17 and 3 at 2.23 Å) [LuO₆ octahedron, angles 84 to 94°]", "O1": "3 Lu (1 at 2.16, 1 at 2.27 and 1 at 2.31 Å) and 1 Sr at 2.49 Å", "O2": "3 Lu (1 at 2.18, 1 at 2.23 and 1 at 2.40 Å) and 2 Sr at 2.49 and 2.89 Å", "O3": "2 Lu at 2.17 Å (154° apart) and 3 Sr (1 at 2.49, 1 at 2.66 and 1 at 2.69 Å)"}, "shortest_distances_of_other_pairs_Å": {"Lu–Lu": 3.09, "Sr–Lu": 3.25, "Sr–Sr": 3.74}, "lowest_mixture_of_other_formulas": [{"formula": "SrLu2O4", "space_group": "Pnma", "share_of_atoms": 0.875, "formation_energy_eV_per_atom": -3.634, "structure_is_from": "the Materials Project"}, {"formula": "SrO", "space_group": "Fm-3m", "share_of_atoms": 0.125, "formation_energy_eV_per_atom": -2.976, "structure_is_from": "the Materials Project"}], "energy_above_that_mixture_meV_per_atom": 53}, "structure": {"cell": {"a": 5.862, "c": 24.71}, "sites": [["Sr", "3a", 0, 0, 0], ["Sr", "3a", 0, 0, 0.1704], ["Sr", "3a", 0, 0, 0.568], ["Lu", "3a", 0, 0, 0.3047], ["Lu", "3a", 0, 0, 0.4296], ["Lu", "3a", 0, 0, 0.743], ["Lu", "3a", 0, 0, 0.8685], ["O", "9b", 0.0218, 0.6133, 0.0351], ["O", "9b", 0.0821, 0.3449, 0.4775], ["O", "9b", 0.0875, 0.7491, 0.9188]], "relaxed_in": "r²SCAN", "before_relaxation": {"source": "a guess, made by putting other elements into another crystal's structure, and relaxing or resizing it with learned potentials", "space_group": "R3", "cell": {"a": 5.853, "c": 24.609}, "sites": [["Sr", "3a", 0, 0, 0], ["Sr", "3a", 0, 0, 0.1701], ["Sr", "3a", 0, 0, 0.5685], ["Lu", "3a", 0, 0, 0.3047], ["Lu", "3a", 0, 0, 0.4296], ["Lu", "3a", 0, 0, 0.7431], ["Lu", "3a", 0, 0, 0.8684], ["O", "9b", 0.022, 0.6135, 0.0353], ["O", "9b", 0.0827, 0.3446, 0.4777], ["O", "9b", 0.089, 0.7509, 0.9187]]}}, "notes_on_the_results": {"notes": ["Through its 6 O, Sr1 shares a face with 1 Lu, edges with 3 Lu, and corners with 6 Sr (Sr–O–Sr 107 to 159°) and 6 Lu. Through their 6 O, Sr2 and Sr3 each share a face with 1 Lu, edges with 3 Sr and 3 Lu, and corners with 3 Sr (Sr–O–Sr 107 to 159°) and 6 Lu. Through its 6 O, each Lu shares faces with 0 to 1 Sr and 1 Lu, edges with 0 to 6 Sr and 0 to 3 Lu, and corners with 0 to 9 Sr and 3 to 6 Lu (Lu–O–Lu 145 to 154°).", "The relaxed crystal is itself among the listed phases, one built by analogy with a form of Ba₃Lu₄O₉.", "No moments survive from a start with parallel spins.", "The band gap is direct, at Γ."]}, "run_times": {"relaxation_and_ground_state": ["The learned potential PET-MAD, first guess at the structure, which DFT may not use (16 atoms): 18 s on 4 vCPUs (AMD EPYC).", "r²SCAN single point, 2 runs (16 atoms): 15 s (49 k-points, spin-polarised) and 21 s (196 k-points) on 4 vCPUs (AMD EPYC).", "r²SCAN relaxation (16 atoms, 49 k-points, 6 steps): 10 s on 16 vCPUs (AMD EPYC).", "r²SCAN single point with band energies (16 atoms, 49 k-points, bands at 50 k-points): 11 s on 16 vCPUs (AMD EPYC).", "r²SCAN single point with band energies (16 atoms, 49 k-points, bands at 3 k-points): 12 s on 4 vCPUs (Intel Xeon).", "Together these used 10 vCPU-minutes."]}}